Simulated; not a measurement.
{"formula": "LiGaSi2O6", "space_group": "P2_1/c", "property": "spin–orbit splittings at the band edges", "method": {"name": "r²SCAN with spin–orbit coupling", "program": "dft", "known_error": "In our tests on 11 semiconductors with no atom heavier than tellurium, r²SCAN's split-off energies were typically 5% under the measured ones (in Carrier and Wei, arXiv:cond-mat/0403409), while its gaps are usually too narrow, and its spin splittings have had only one test against measurement (Sakano et al., arXiv:1205.3005)."}, "notes": ["The bands, and so the gap, were made self-consistent with spin–orbit coupling, with no atom moved.", "The crystal has an inversion, which with time reversal keeps every level twofold, so no band's spins are split.", "Coordinates of k are in the reciprocal axes of the conventional cell.", "The remaining notes are on the crystal's structure and ground state.", "The gap in r²SCAN is typically 20 to 30% too narrow, by our tests."], "values": {"r²SCAN_gap_without_the_coupling_eV": 5.43, "r²SCAN_gap_with_the_coupling_eV": 5.43, "valence_top_at": "near k = (0.12, 0.25, 0.04)", "conduction_bottom_at": "Γ", "valence_spin_splitting_meV": 0, "valence_spin_splitting_coefficient_α_eV_Å": 0, "conduction_spin_splitting_meV": 0, "conduction_spin_splitting_coefficient_α_eV_Å": 0}, "structure": {"cell": {"a": 9.166, "b": 8.599, "c": 5.234, "beta": 102.33}, "sites": [["Li", "4e", 0.2487, 0.0069, 0.0161], ["Ga", "4e", 0.2503, 0.6502, 0.0179], ["Si", "4e", 0.0482, 0.1594, 0.2732], ["Si", "4e", 0.4503, 0.1603, 0.6969], ["O", "4e", 0.1095, 0.2323, 0.0283], ["O", "4e", 0.1153, 0.5122, 0.8055], ["O", "4e", 0.1352, 0.668, 0.2963], ["O", "4e", 0.3657, 0.6668, 0.738], ["O", "4e", 0.3767, 0.5045, 0.2338], ["O", "4e", 0.3947, 0.2183, 0.3958]], "relaxed_in": "r²SCAN", "starting_structure": "a measured one from the Crystallography Open Database"}, "ground_state": {"method": "r²SCAN", "program": "dft", "energy_above_hull_meV_per_atom": 12, "magnetic_order": "none"}, "notes_on_the_results": {"notes": ["Without the coupling, neither edge is a threefold level that lies clear of the other bands, so no split-off energy is given."]}, "run_times": {"this_property": ["r²SCAN+SOC single point with band energies (40 atoms, 24 k-points, with a search for the band edges over many further k-points): 29 s on 16 vCPUs (AMD EPYC)."]}}